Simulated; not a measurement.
{"step": "SiC* → C* + Si*", "face": "CsCl-type RuSi(110)", "about": "Part of a survey of atoms and small clusters of C, B, Si and P, some with N or O, which a precursor or co-reactant might leave in the thermal atomic layer deposition of RuSi on itself. The slab was cut from the crystal at rev-vdW-DF2's lattice (a = 2.931 Å), and is 6.3 Å thick, with its lowest 50% of atoms held and Ru and Si outermost. In rev-vdW-DF2 it had the lowest surface energy of 8 endings of 5 low-index faces that aren't polar, each in its smallest cell, at chemical potentials midway between those of the film's equilibria with its two neighbouring solids. In rev-vdW-DF2's tests of this slab with Cl, CO and an adatom, a finer k-mesh than the energies' moved an energy of adsorption by up to 0.03 eV (1.5%), a wider cell (where the site was the same) by 0.02 eV (1.1%), and more held layers by 0.04 eV (2.2%), where the percentages are of those energies' mean size. The film is taken to be this form of the crystal, though it may grow in another, or be amorphous.", "method": "Plane-wave PAW DFT in our DFT code. rev-vdW-DF2 made the structures and vibrations, from starts that learned potentials proposed, and r²SCAN+rVV10, optB88-vdW and RPBE are single points on those structures. optB88-vdW is close kin to rev-vdW-DF2, so their agreement shows little, and RPBE has no dispersion, so it binds large fragments too weakly. A star marks what is adsorbed. Each fragment is alone in its cell on a clean face, where a film that grows is crowded and rough. Energies are electronic, with no zero-point energy unless they say so. The slab is Ru32Si32, with its lowest 32 atoms held, in a cell of 0.97 nm² by 20 Å, with a dipole correction. Its k-mesh is 2×2 shifted for structures and 3×3 for energies, which are extrapolated from a Gaussian smearing of 0.2 eV. Each energy had a search for lower electronic states. rev-vdW-DF2's also tested for a magnet, and the other methods have spin only where it found one. Wavenumbers are with the slab held still, so by the reduced mass the stretch of a bond to one of its atoms is too low, by up to about half where that atom is much the lighter. Reactants and products are each at their lowest found, and apart, from runs that aren't among those timed here. Atoms count as bonded within 1.22 times the sum of their covalent radii plus 0.1 Å, and hollows of different stacking aren't told apart.", "search": "The learned potential PET-MAD began 18 scans and 40 guesses with the bonds half made, and refined the lowest, which it also tried at 24 other places. Another learned potential climbed from 32 copies of the lowest tops. DFT tried 1 of the lowest paths, and a lower one may exist. Moves between sites and conformers are taken to be faster than the step. One calculator jumped between all these structures, which is the likely cause of any warning on its trajectory's energy.", "known_errors": ["Against 15 barriers of small molecules on Ru, Rh, Ir and NiAl, derived from measurements (three are those of functionals that match molecular beams, one of them RPBE), the mean absolute error was 0.41 eV (46% of the mean size) in rev-vdW-DF2, 0.50 (55%) in r²SCAN+rVV10, 0.35 (39%) in optB88-vdW and 0.16 (18%) in RPBE. On average rev-vdW-DF2 put the 7 from the gas 0.56 eV (77%) too low, the 5 splittings on the surface 0.29 eV (31%) too low and the 3 recombinations 0.28 eV (22%) too high. In rev-vdW-DF2, 29 differences between them of over 0.2 eV (0.87 on average) were 58% off, and 86% had the right sign. So rev-vdW-DF2 missed our pass mark (0.2 eV and 25%, with differences under 50% off and 85% right in sign). RPBE met it. Trends between faces are barely tested. No measured case had a halogen, a precursor or a large ligand, or was on Mo or a silicide.", "No measured case had B, Si, P, a bare cluster or a C–C scission, and the error in an energy of formation grows with each atom.", "A random 162 steps were searched again on PET-MAD alone, about three times as hard and from another seed. In rev-vdW-DF2 its top was over 0.1 eV lower (about 14% of a typical barrier) in 24, and that much higher in 11. Only 10 of the lower ones were converged saddles that lead to the products, and those were at most 0.5 eV lower.", "As a test of the program alone, VASP made r²SCAN+rVV10 single points on the same structures for 1099 steps of smaller fragments without spin. Its barriers differed from our DFT code's by a mean 0.004 eV (0.6% of their mean size), and by at most 0.03."], "outcome": "The top is a saddle that was converged on DFT's forces, with a negative curvature along its mode. DFT relaxations from its two sides gave the structures before and after it. Those could stop at 0.05 eV/Å, so either may be a shelf and no true minimum.", "top_above_the_reactants_eV": {"rev-vdW-DF2": 0.61, "r²SCAN+rVV10": 0.53, "optB88-vdW": 0.67, "RPBE": 0.71, "range": "0.18 eV, 29% of their mean size (0.14 eV without RPBE)"}, "reaction_energy_eV": {"rev-vdW-DF2": 0.24, "r²SCAN+rVV10": 0.17, "optB88-vdW": 0.3, "RPBE": 0.44, "range": "0.27 eV, 94% of their mean size (0.13 eV without RPBE)", "signs": "agree"}, "rates": {"about": "By transition-state theory, at kT/h over the highest in free energy of the top and the two sides, with no tunnelling, diffusion or count of equivalent paths. Where two fragments meet, a constant is per site, and is to be multiplied by both coverages. The adsorbate's atoms vibrate harmonically on a rigid slab, with imaginary modes and those under 50 cm⁻¹ raised to that, which understates the entropy of what is loosely bound.", "°C": [200, 300, 400], "forward": {"rev-vdW-DF2_zero_point_change_to_the_top_eV": -0.03, "rev-vdW-DF2_prefactor_over_the_top_at_300_°C_per_s": "4.2e+12", "log10_rate_constant_per_s": {"rev-vdW-DF2": [6.5, 7.6, 8.3], "r²SCAN+rVV10": [7.3, 8.3, 8.9], "optB88-vdW": [5.8, 7.0, 7.9], "RPBE": [5.4, 6.7, 7.6], "range": [1.9, 1.6, 1.3], "range_without_RPBE": [1.5, 1.3, 1.0]}}, "backward": {"rev-vdW-DF2_zero_point_change_to_the_top_eV": -0.03, "rev-vdW-DF2_prefactor_over_the_top_at_300_°C_per_s": "4.3e+12", "log10_rate_constant_per_s": {"rev-vdW-DF2": [9.0, 9.7, 10.1], "r²SCAN+rVV10": [9.1, 9.7, 10.2], "optB88-vdW": [8.9, 9.6, 10.1], "RPBE": [10.0, 10.5, 10.8], "range": [1.1, 0.9, 0.7], "range_without_RPBE": [0.2, 0.1, 0.1]}}}, "in_rev-vdW-DF2": {"apart": {"SiC*": "C to 2 Ru and 1 Si; Si to 2 Ru and 1 Si", "C*": "C to 3 Ru and 2 Si", "Si*": "Si to 2 Ru and 2 Si"}, "along_the_path": {"before": {"eV_against_the_top_on_the_structures_mesh": -0.16, "parting_C1–Si2_Å": 1.88, "bonded": "C to 2 Ru and 2 Si; Si to 2 Ru and 1 Si"}, "top": {"eV_against_the_top_on_the_structures_mesh": 0.0, "parting_C1–Si2_Å": 2.15, "bonded": "C to 2 Ru and 2 Si; Si to 2 Ru and 1 Si"}, "after": {"eV_against_the_top_on_the_structures_mesh": -0.32, "parting_C1–Si2_Å": 3.21, "bonded": "C to 3 Ru and 2 Si; Si to 2 Ru and 2 Si"}}, "at_the_top": {"bonds_to_the_slab_Å": {"C1–Si(s)": [1.85, 1.86], "C1–Ru(s)": [2.19, 2.33], "Si2–Ru(s)": [2.4, 2.51], "Si2–Si(s)": [2.48]}, "own_bonds_Å": {"C1–Si2": 2.15}, "bader_charge_e": -1.43, "bader_charges_e": {"C1": -2.04, "Si2": 0.61}, "work_function_eV": {"clean": 5.14, "with_it": 5.04}, "d_band_centre_of_the_bonded_atoms_when_clean_eV": -1.33, "largest_move_of_a_slab_atom_Å": 0.38, "wavenumbers_cm-1": "89i 173 214 294 429 765", "structure_Å": "C1 0.00 0.00 0.45; Si2 -0.38 1.70 1.72; Si(s) 1.27 1.25 -0.06; Si(s) -0.94 -1.55 0.13; Ru(s) -1.77 1.14 -0.16; Ru(s) 1.82 -1.33 -0.13; Ru(s) 0.08 3.42 -0.05"}}, "run_times": ["a search for a fragment's poses with the learned potential PET-MAD (66 atoms): 80 s on 16 vCPUs (AMD EPYC).", "a search for a step's saddles with the learned potential PET-MAD (66 atoms): 477 s on 16 vCPUs (AMD EPYC).", "rev-vdW-DF2 search for a saddle and its ends in our DFT code, with the learned potential PET-MAD choosing the steps (66 atoms): 588 s on 16 vCPUs (Intel Xeon).", "rev-vdW-DF2 relaxation of a slab in our DFT code (64 atoms): 22 s on 16 vCPUs (AMD EPYC).", "rev-vdW-DF2 single point on a slab in our DFT code, with a search for lower electronic states, 3 runs (64 to 66 atoms): 17 to 189 s each on 16 vCPUs (AMD EPYC).", "r²SCAN+rVV10 single point on a slab in our DFT code, with a search for lower electronic states, 2 runs (64 to 66 atoms): 68 to 117 s each on 16 vCPUs (AMD EPYC, Intel Xeon).", "optB88-vdW single point on a slab in our DFT code, with a search for lower electronic states, 2 runs (64 to 66 atoms): 28 to 34 s each on 16 vCPUs (AMD EPYC).", "RPBE single point on a slab in our DFT code, with a search for lower electronic states, 2 runs (64 to 66 atoms): 21 to 24 s each on 16 vCPUs (AMD EPYC).", "searches for saddles and their ends with a learned potential, and not DFT (66 atoms): 12 s on one shared H100.", "rev-vdW-DF2 force constants of an adsorbate by finite differences in our DFT code (66 atoms): 136 s on 16 vCPUs (Intel Xeon)."]}